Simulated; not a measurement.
{"series": "addition to dangling bonds, as the face changes (reaction: SiHCl(g) → SiHCl*; crystal: 4H-SiC; cover of the other sites: H; other atom's group: H)", "what_changes": "the face", "about": "These values are gathered from the members' own records, and the series may have further members that aren't given here. A pair of members is compared in the methods that have both. The methods disagree on it if two put it in opposite orders, each by more than any stated margin, and it's otherwise too close to tell if one is within that margin. Signs are counted likewise. A percentage is null where the mean size is within the margin. Agreement between methods doesn't show that they're right.", "quantities": [{"quantity": "the largest rise on the whole way from the reactants to the products, any desorption included, in eV", "methods_and_checks": ["Plane-wave PAW DFT on slabs in the DFT code, with no zero-point terms. A learned potential proposed the structures, r²SCAN+rVV10 converged them, and any other method is a single point on those. This sort of step missed our check against measurements. Against the measured activation energy of acetylene's sticking on Si(001), with zero-point terms added and the lowest of our mechanisms, r²SCAN+rVV10 was 0.50 eV too low (311% of its size). On the same structures the error was 0.48 eV (302%) in HSE06-D3(BJ), 0.41 eV (255%) in rev-vdW-DF2, 0.01 eV (6%) in RPBE. An apparent activation energy of sticking is only a rough measure of the saddle's energy from the gas. RPBE has no dispersion term, so can put a state that dispersion binds, as it does a large adsorbed molecule, far too high. The methods' agreement is therefore also counted without it. A value “on a cluster” is a hybrid's on the slab, corrected to the named method on a cluster that is cut from it, and so isn't independent of that hybrid's."], "members": [{"member": "(000-1) with bilayer steps, at a bare Si atom at a step's edge", "note": "No saddle was found.", "r²SCAN+rVV10": 0.0}, {"member": "(000-1), at a bare C atom", "note": "No saddle was found.", "r²SCAN+rVV10": 0.0}, {"member": "(0001) with bilayer steps, at a bare C atom at a step's edge", "note": "No saddle was found.", "r²SCAN+rVV10": 0.0}, {"member": "(0001), at a bare Si atom", "note": "No saddle was found.", "r²SCAN+rVV10": 0.0}, {"member": "(11-20), at a bare Si atom", "note": "No saddle was found.", "r²SCAN+rVV10": 0.0}]}, {"quantity": "the reaction energy, in eV", "methods_and_checks": ["Plane-wave PAW DFT on slabs in the DFT code, with no zero-point terms. A learned potential proposed the structures, r²SCAN+rVV10 converged them, and any other method is a single point on those. This sort of step missed our check against measurements. Against the measured activation energy of acetylene's sticking on Si(001), with zero-point terms added and the lowest of our mechanisms, r²SCAN+rVV10 was 0.50 eV too low (311% of its size). On the same structures the error was 0.48 eV (302%) in HSE06-D3(BJ), 0.41 eV (255%) in rev-vdW-DF2, 0.01 eV (6%) in RPBE. An apparent activation energy of sticking is only a rough measure of the saddle's energy from the gas. RPBE has no dispersion term, so can put a state that dispersion binds, as it does a large adsorbed molecule, far too high. The methods' agreement is therefore also counted without it. A value “on a cluster” is a hybrid's on the slab, corrected to the named method on a cluster that is cut from it, and so isn't independent of that hybrid's."], "members": [{"member": "(000-1) with bilayer steps, at a bare Si atom at a step's edge", "r²SCAN+rVV10": -2.38, "CCSD(T) on a cluster": -2.21, "HSE06-D3(BJ)": -2.6, "rev-vdW-DF2": -2.12, "RPBE": -1.55, "ωB97M-V": -2.17}, {"member": "(000-1), at a bare C atom", "r²SCAN+rVV10": -3.15, "CCSD(T) on a cluster": -3.09, "HSE06-D3(BJ)": -3.31, "rev-vdW-DF2": -2.87, "RPBE": -2.2, "ωB97M-V": -3.0}, {"member": "(0001) with bilayer steps, at a bare C atom at a step's edge", "r²SCAN+rVV10": -2.53, "CCSD(T) on a cluster": -2.44, "HSE06-D3(BJ)": -2.71, "rev-vdW-DF2": -2.28, "RPBE": -1.57, "ωB97M-V": -2.37}, {"member": "(0001), at a bare Si atom", "r²SCAN+rVV10": -2.29, "CCSD(T) on a cluster": -2.16, "HSE06-D3(BJ)": -2.52, "rev-vdW-DF2": -2.02, "RPBE": -1.46, "ωB97M-V": -2.1}, {"member": "(11-20), at a bare Si atom", "r²SCAN+rVV10": -2.39, "CCSD(T) on a cluster": -2.22, "HSE06-D3(BJ)": -2.6, "rev-vdW-DF2": -2.13, "RPBE": -1.56, "ωB97M-V": -2.18}], "agreement": {"margin": 0.03, "all methods but CCSD(T) on a cluster and RPBE": {"on_each_member's_sign": {"agree": 5, "disagree": 0}, "on_each_pair's_order": {"agree": 9, "disagree": 0, "too_close_to_tell": 1}}, "all methods": {"on_each_member's_sign": {"agree": 5, "disagree": 0}, "on_each_pair's_order": {"agree": 7, "disagree": 0, "too_close_to_tell": 3}}, "HSE06-D3(BJ) against r²SCAN+rVV10": {"on_each_member's_sign": {"agree": 5, "disagree": 0}, "on_each_pair's_order": {"agree": 9, "disagree": 0, "too_close_to_tell": 1}, "mean_difference": -0.2, "mean_absolute_difference_as_percent_of_the_mean_size": 7.8, "mean_absolute_difference_in_changes_between_members_as_percent_of_their_mean_size": 9.6}, "rev-vdW-DF2 against r²SCAN+rVV10": {"on_each_member's_sign": {"agree": 5, "disagree": 0}, "on_each_pair's_order": {"agree": 9, "disagree": 0, "too_close_to_tell": 1}, "mean_difference": 0.264, "mean_absolute_difference_as_percent_of_the_mean_size": 10.4, "mean_absolute_difference_in_changes_between_members_as_percent_of_their_mean_size": 3.7}, "ωB97M-V against r²SCAN+rVV10": {"on_each_member's_sign": {"agree": 5, "disagree": 0}, "on_each_pair's_order": {"agree": 9, "disagree": 0, "too_close_to_tell": 1}, "mean_difference": 0.184, "mean_absolute_difference_as_percent_of_the_mean_size": 7.2, "mean_absolute_difference_in_changes_between_members_as_percent_of_their_mean_size": 9.1}, "CCSD(T) on a cluster against r²SCAN+rVV10": {"on_each_member's_sign": {"agree": 5, "disagree": 0}, "on_each_pair's_order": {"agree": 9, "disagree": 0, "too_close_to_tell": 1}, "mean_difference": 0.124, "mean_absolute_difference_as_percent_of_the_mean_size": 4.9, "mean_absolute_difference_in_changes_between_members_as_percent_of_their_mean_size": 16.0}, "RPBE against r²SCAN+rVV10": {"on_each_member's_sign": {"agree": 5, "disagree": 0}, "on_each_pair's_order": {"agree": 7, "disagree": 0, "too_close_to_tell": 3}, "mean_difference": 0.88, "mean_absolute_difference_as_percent_of_the_mean_size": 34.5, "mean_absolute_difference_in_changes_between_members_as_percent_of_their_mean_size": 20.3}}}]}